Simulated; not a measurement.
{"formula": "ZnMnTa2O8", "space_group": "C2", "property": "magnetic ordering temperature, exchange couplings and magnons", "method": {"name": "r²SCAN+U (U = 1.7 eV on Mn) fit to collinear orders' energies, with a classical Monte Carlo", "program": "The DFT code and UppASD 6.0.2", "known_error": "On oxides and fluorides with a U it was mostly too low, and came within a quarter of the measured ordering temperature for 7 of 9 in our first test but only 1 of 11 in a second, where it gave 0.1 to 2 times the measured one, and it was far too high for a ferromagnetic iodide."}, "notes": ["These values belong to the calculated collinear order, which may well not be the real one, and another order would have others.", "The couplings are from the energies of collinear orders, with the relaxed crystal held. 16 runs were made, in cells of up to 48 atoms. The k-meshes have 16 to 32 points.", "The model leaves out anisotropy, which can hold a collinear order against a small gain.", "The Curie–Weiss temperature is much rougher than an ordering temperature, and can have the wrong sign where couplings compete.", "A coupling's neighbours are the number of such pairs that an atom of its first site has, on average.", "With the same couplings, quantum spins S would have mean-field and Curie–Weiss temperatures (S + 1)/S times as large as these classical ones.", "With a U the couplings and magnons may still be too strong. Classical spins order too low, which can hide that in the temperature.", "An element's sites are numbered as they come in the structure.", "The values leave out spin–orbit coupling.", "The remaining notes are on the crystal's structure and ground state.", "In our tests on oxides, the gap in r²SCAN with a U missed measured ones by 0.5 eV on average, and was about as often too wide as too narrow.", "r²SCAN+U can choose the wrong magnetic order, or give one to a crystal that really has none."], "caution": "Some of these results are doubtful; see the notes after them.", "values": {"curie_temperature_K": null, "mean_field_temperature_K": null, "curie_weiss_temperature_K": 19, "model_keeps_the_order": false, "magnon_bandwidth_meV": null, "mean_spins_with_what_they_induce_μB": {"Mn1": 3.0, "Mn2": 3.0}, "chief_couplings": [{"pair": "Mn1–Mn2", "distance_Å": 2.98, "neighbours": 2, "J_meV": 2.58}, {"pair": "Mn1–Mn2", "distance_Å": 4.64, "neighbours": 2, "J_meV": -0.07}, {"pair": "Mn1–Mn1", "distance_Å": 4.93, "neighbours": 2, "J_meV": 0.11}, {"pair": "Mn1–Mn1", "distance_Å": 5.6, "neighbours": 2, "J_meV": -0.29}, {"pair": "Mn1–Mn1", "distance_Å": 7.46, "neighbours": 4, "J_meV": 0.03}, {"pair": "Mn2–Mn2", "distance_Å": 4.93, "neighbours": 2, "J_meV": 0.05}, {"pair": "Mn2–Mn2", "distance_Å": 5.6, "neighbours": 2, "J_meV": -0.16}]}, "structure": {"cell": {"a": 19.65, "b": 5.599, "c": 4.931, "beta": 105.39}, "sites": [["Zn", "4c", 0.242, 0, 0.2231], ["Mn", "2a", 0, 0.9615, 0], ["Mn", "2b", 0, 0.6627, 0.5], ["Ta", "4c", 0.1248, 0.5047, 0.103], ["Ta", "4c", 0.1214, 0.123, 0.5951], ["O", "4c", 0.0543, 0.7081, 0.2311], ["O", "4c", 0.0539, 0.9176, 0.733], ["O", "4c", 0.0594, 0.188, 0.2158], ["O", "4c", 0.0606, 0.4441, 0.72], ["O", "4c", 0.1694, 0.416, 0.4886], ["O", "4c", 0.1694, 0.2137, 0.9844], ["O", "4c", 0.1874, 0.9359, 0.516], ["O", "4c", 0.1926, 0.6946, 1.028]], "relaxed_in": "r²SCAN+U (U = 1.7 eV on Mn)", "starting_structure": "a calculated one from the Materials Project"}, "ground_state": {"method": "r²SCAN+U", "program": "dft", "energy_above_hull_meV_per_atom": 70, "magnetic_order": "ferromagnetic", "kind_of_order_is_decided_in_this_method": false}, "notes_on_the_results": {"notes": ["They are fitted to E = −Σ J e·e over pairs of unit vectors, so a positive J favours parallel spins. There are 8 couplings, out to 9.5 Å, which take in those of longer bonds. Of the couplings, 1 is too small to tell from none, and taken as none. The fit has no separate term for one bond within that reach, at 7.46 Å, so its coupling is either missing or taken in by others. The fit misses the energies by 0.02 meV per spin, where those energies span 5.6 meV per spin. One of the orders lies 0.53 meV per spin below the calculated order.", "All of one atom's couplings add up to: Mn1 +4.78, Mn2 +4.79 meV.", "Cooled in UppASD, the model ends in a spiral or canted state, 0.54 meV per spin below this order. That gain is 18.4% of the cooled state's energy. In that state the Mn1–Mn1 pairs at 5.60 Å that are parallel in this order have a mean cosine of −1.00, and the Mn2–Mn2 pairs at 5.60 Å that are parallel in this order have a mean cosine of −1.00.", "In a classical Monte Carlo (UppASD) the cooled state orders at 5.9 K, against 23 K in mean field. Since that state isn't the collinear order that was calculated, neither of its temperatures is given as a value. In one direction its order has next to no stiffness, since its layers or chains are hardly coupled or since couplings cancel, and a lone layer or chain of such spins never quite orders. So the Monte Carlo's figure is only an estimate: the temperature at which the order spreads across the finite sample that was simulated, or across one of its layers. Whether and where the real crystal orders would depend on its anisotropy and on quantum fluctuations, which are left out.", "The remaining notes are on the crystal's structure and ground state.", "The crystal's relaxation moved far from the starting structure.", "The magnetic order is undecided, since the lowest states are too close to rank with confidence.", "The gap depends on the order: in r²SCAN+U and on the same k-points, another state, with opposed spins and no net moment, has a gap that is 0.08 eV wider."]}, "run_times": {"this_property": ["r²SCAN+U single point, 14 runs (48 atoms, spin-polarised): from 15 s (16 k-points) to 31 s (20 k-points) on 16 vCPUs (AMD EPYC), summing to 5.6 min.", "r²SCAN+U single point, 2 runs (24 atoms, 32 k-points, spin-polarised): 29 to 34 s each on 4 vCPUs (AMD EPYC).", "UppASD, classical Heisenberg Monte Carlo temperature scan with the model's ground state (2 spins and 10 couplings per cell, supercells of some thousands of spins): 26 s on 16 vCPUs (Intel Xeon).", "Together these used 1.7 vCPU-hours."]}}